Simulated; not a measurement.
{"series": "CH3* → CH2* + H* on RuAl(100)", "what_changes": "the layer that covers the face", "about": "These values are gathered from the members' own records, and the series may have further members that aren't given here. A pair of members is compared in the methods that have both. The methods disagree on it if two put it in opposite orders, each by more than any stated margin, and it's otherwise too close to tell if one is within that margin. Signs are counted likewise. A percentage is null where the mean size is within the margin. Agreement between methods doesn't show that they're right.", "quantities": [{"quantity": "the top above the reactants, in eV", "methods_and_checks": ["Plane-wave PAW DFT. rev-vdW-DF2 made the structures and vibrations, from starts that learned potentials proposed, and r²SCAN+rVV10, optB88-vdW and RPBE are single points on those structures. optB88-vdW is close kin to rev-vdW-DF2, so their agreement shows little. RPBE has no dispersion, so it binds large fragments too weakly, to the slab and to each other. A star marks what is adsorbed. Energies are electronic, with no zero-point energy unless they say so. PET-MAD ran with D3 dispersion. A covered cell keeps its whole layer, and no barrier to getting through that is counted. Against 15 barriers of small molecules on Ru, Rh, Ir and NiAl, derived from measurements (three are those of functionals that match molecular beams, one of them RPBE), the mean absolute error was 0.41 eV (46% of the mean size) in rev-vdW-DF2, 0.50 (55%) in r²SCAN+rVV10, 0.35 (39%) in optB88-vdW and 0.16 (18%) in RPBE. On average rev-vdW-DF2 put the 7 from the gas 0.56 eV (77%) too low, the 5 splittings on the surface 0.29 eV (31%) too low and the 3 recombinations 0.28 eV (22%) too high. In rev-vdW-DF2, 29 differences between them of over 0.2 eV (0.87 on average) were 58% off, and 86% had the right sign. So rev-vdW-DF2 missed our pass mark (0.2 eV and 25%, with differences under 50% off and 85% right in sign). RPBE met it. Trends between faces are barely tested. No measured case had a halogen, a precursor or a large ligand, or was on Mo or a silicide. That check is of clean faces. Among spectators only two values were checked, water's binding among O on Ru and CO's barrier to burning among O on Rh (with 0.44 of a layer, against the measured 0.5), and the mean absolute error was 0.18 eV (20% of the mean size) in rev-vdW-DF2, 0.33 (37%) in r²SCAN+rVV10, 0.18 (21%) in optB88-vdW and 0.27 (30%) in RPBE. These are too few for a pass."], "members": [{"member": "none", "rev-vdW-DF2": 1.94, "r²SCAN+rVV10": 2.0, "optB88-vdW": 2.04, "RPBE": 2.09}, {"member": "CH3*, 6 in the cell, or 5.6 a nm²", "note": "Its own record lists doubts. ", "rev-vdW-DF2": 1.67, "r²SCAN+rVV10": 1.7, "optB88-vdW": 1.77, "RPBE": 1.79}, {"member": "CH3*, 8 in the cell, or 7.4 a nm²", "note": "Its own record lists doubts. ", "rev-vdW-DF2": 1.51, "r²SCAN+rVV10": 1.56, "optB88-vdW": 1.61, "RPBE": 1.58}], "agreement": {"margin": 0.05, "all methods but RPBE": {"on_each_member's_sign": {"agree": 3, "disagree": 0}, "on_each_pair's_order": {"agree": 3, "disagree": 0}}, "all methods": {"on_each_member's_sign": {"agree": 3, "disagree": 0}, "on_each_pair's_order": {"agree": 3, "disagree": 0}}, "r²SCAN+rVV10 against rev-vdW-DF2": {"on_each_member's_sign": {"agree": 3, "disagree": 0}, "on_each_pair's_order": {"agree": 3, "disagree": 0}, "mean_difference": 0.0467, "mean_absolute_difference_as_percent_of_the_mean_size": 2.7, "mean_absolute_difference_in_changes_between_members_as_percent_of_their_mean_size": 7.0}, "optB88-vdW against rev-vdW-DF2": {"on_each_member's_sign": {"agree": 3, "disagree": 0}, "on_each_pair's_order": {"agree": 3, "disagree": 0}, "mean_difference": 0.1, "mean_absolute_difference_as_percent_of_the_mean_size": 5.9, "mean_absolute_difference_in_changes_between_members_as_percent_of_their_mean_size": 0.0}, "RPBE against rev-vdW-DF2": {"on_each_member's_sign": {"agree": 3, "disagree": 0}, "on_each_pair's_order": {"agree": 3, "disagree": 0}, "mean_difference": 0.113, "mean_absolute_difference_as_percent_of_the_mean_size": 6.6, "mean_absolute_difference_in_changes_between_members_as_percent_of_their_mean_size": 18.6}}}]}